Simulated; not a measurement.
{"formula": "Sr3Al2Si4", "space_group": "C2/m", "property": "Bader charges", "method": {"name": "r²SCAN, with Bader's analysis of the density", "program": "our DFT code", "known_error": "In our tests on over 100 crystals, our DFT code's and VASP's mean charges of an element differed by 0.01 e in the median, and by about 0.3 e at most, in perchlorates, where our DFT code's match a calculation with all the electrons."}, "notes": ["Sites are numbered by element in the order of the structure's list, and are given only where an element's atoms differ by 0.05 e or more.", "A Bader charge is not an oxidation state: in a salt it's usually smaller, and in an alloy it also counts how the atoms share the space.", "Our own script averages the atoms' charges, and gives any maximum of the density on a bond between two like atoms of a non-metal or metalloid to those atoms.", "Electrons between the atoms, as in an electride, count as an atom's unless the density has a maximum there."], "values": {"mean_charges_e": {"Sr": 1.32, "Al": 1.2, "Si": -1.59}, "charges_of_unlike_sites_e": {"Si1": -1.88, "Si2": -1.29}, "mean_basin_volumes_Å3": {"Sr": 20.0, "Al": 14.4, "Si": 32.0}}, "structure": {"cell": {"a": 11.898, "b": 4.24, "c": 8.622, "beta": 94.03}, "sites": [["Sr", "2a", 0, 0, 0], ["Sr", "4i", 0.3339, 0, 0.3295], ["Al", "4i", 0.3898, 0, 0.7237], ["Si", "4i", 0.0587, 0, 0.3935], ["Si", "4i", 0.281, 0, 0.9535]], "relaxed_in": "r²SCAN", "starting_structure": "a calculated one from the Alexandria database"}, "ground_state": {"method": "r²SCAN", "program": "our DFT code", "energy_above_hull_meV_per_atom": 22, "magnetic_order": "none"}, "notes_on_the_results": {"notes": ["The remaining notes are on the crystal's structure and ground state.", "Another structure of this formula, one built by analogy with a form of Sr₃Al₂Ge₄, in space group C2/m too but with its atoms arranged differently, lies 11 meV per atom below the crystal."]}, "run_times": {"this_property": ["Our DFT code, r²SCAN single point with Bader charges (9 atoms, 432 k-points): 9 s on 16 vCPUs (AMD EPYC)."]}}